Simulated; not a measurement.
{"formula": "CaMn(SeO4)2", "space_group": "I-4m2", "property": "Bader charges", "method": {"name": "r²SCAN+U (U = 1.7 eV on Mn), with Bader's analysis of the density", "program": "our DFT code", "known_error": "In our tests on over 100 crystals, our DFT code's and VASP's mean charges of an element differed by 0.01 e in the median, and by about 0.3 e at most, in perchlorates, where our DFT code's match a calculation with all the electrons."}, "notes": ["A Bader charge is not an oxidation state: in a salt it's usually smaller, and in an alloy it also counts how the atoms share the space.", "Our own script averages the atoms' charges, and gives any maximum of the density on a bond between two like atoms of a non-metal or metalloid to those atoms.", "The remaining notes are on the crystal's structure and ground state.", "In our tests on oxides of divalent Mn or Ni, the gap in r²SCAN with a U was mostly too narrow, by up to 1.8 eV.", "r²SCAN+U can choose the wrong magnetic order, or give one to a crystal that really has none."], "values": {"mean_charges_e": {"Ca": 1.66, "Mn": 1.67, "Se": 2.99, "O": -1.16}, "mean_basin_volumes_Å3": {"Ca": 11.0, "Mn": 10.3, "Se": 8.0, "O": 14.9}}, "structure": {"cell": {"a": 7.098, "c": 6.198}, "sites": [["Ca", "2a", 0, 0, 0], ["Mn", "2c", 0, 0.5, 0.25], ["Se", "2b", 0, 0, 0.5], ["Se", "2d", 0, 0.5, 0.75], ["O", "8i", 0.1825, 0, 0.6647], ["O", "8i", 0.3224, 0, 0.0802]], "relaxed_in": "r²SCAN+U (U = 1.7 eV on Mn)", "starting_structure": "a calculated one from the Alexandria database"}, "ground_state": {"method": "r²SCAN+U", "program": "our DFT code", "energy_above_hull_meV_per_atom": 65, "magnetic_order": "antiferromagnetic"}, "run_times": {"this_property": ["Our DFT code, r²SCAN+U single point with Bader charges (24 atoms, 128 k-points, spin-polarised): 47 s on 16 vCPUs (AMD EPYC)."]}}